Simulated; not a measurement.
{"formula": "BaSrYSbO6", "space_group": "F-43m", "property": "Raman spectrum", "method": {"name": "harmonic modes at Γ, from force constants, Born charges and Raman tensors by perturbation theory in r²SCAN, with Placzek's formula for a powder's areas at 532 nm and 300 K, off resonance", "program": "The DFT code, with our own scripts for the modes, their symmetries and their areas", "known_error": "In our tests on 40 insulators, half of 110 measured Raman lines were met within 1.4%, and nine in ten within 7%; none of those crystals had an imaginary mode at Γ."}, "notes": ["Strongest means of largest area. Widths aren't calculated, and a narrow line may stand taller.", "Only a few kinds of bond are examined in naming a mode's motion, so it may also stretch others.", "Polar modes are given at their transverse frequencies, with only the Raman area that is scattered within about 15 cm⁻¹ of those. Their longitudinal and oblique waves scatter at other frequencies, and are left out of the lines, the total and the shares.", "Stability away from Γ wasn't calculated.", "The values leave out spin–orbit coupling.", "The remaining notes are on the crystal's structure and ground state.", "The gap in r²SCAN is typically 20 to 30% too narrow, by our tests."], "caution": "Some of these results are doubtful; see the notes after them.", "values": {"lines_allowed_by_symmetry": 8, "strongest_line_cm-1": null, "strongest_line_percent_of_area": null, "strongest_line_efficiency_1e-9_per_cm_per_sr": null, "total_efficiency_1e-9_per_cm_per_sr": null, "lines": [{"frequency_cm-1": 46, "symmetry": "T2", "area_percent_of_strongest": null, "kinetic_energy_and_motion": "Sr 76%, O 17%"}, {"frequency_cm-1": 113, "symmetry": "T2", "area_percent_of_strongest": null, "kinetic_energy_and_motion": "Ba 73%"}, {"frequency_cm-1": 237, "symmetry": "T2", "area_percent_of_strongest": null, "kinetic_energy_and_motion": "Y 67%, O 30%"}, {"frequency_cm-1": 328, "symmetry": "T2", "area_percent_of_strongest": null, "kinetic_energy_and_motion": "Sb 56%, O 33%"}, {"frequency_cm-1": 376, "symmetry": "T2", "area_percent_of_strongest": null, "kinetic_energy_and_motion": "O 98%"}, {"frequency_cm-1": 600, "symmetry": "E", "area_percent_of_strongest": null, "kinetic_energy_and_motion": "O 100%; stretches Sb–O"}, {"frequency_cm-1": 647, "symmetry": "T2", "area_percent_of_strongest": null, "kinetic_energy_and_motion": "O 94%; stretches Sb–O"}, {"frequency_cm-1": 788, "symmetry": "A1", "area_percent_of_strongest": null, "kinetic_energy_and_motion": "O 100%; stretches Sb–O"}], "optical_modes_by_where_symmetry_allows_them": {"Raman": "A1 + E", "Raman and infrared": "6T2", "neither Raman nor infrared": "2T1"}, "mean_electronic_permittivity": 3.81}, "structure": {"cell": {"a": 8.373}, "sites": [["Ba", "4a", 0, 0, 0], ["Sr", "4b", 0.5, 0.5, 0.5], ["Y", "4c", 0.25, 0.25, 0.25], ["Sb", "4d", 0.75, 0.75, 0.75], ["O", "24g", 0.5135, 0.25, 0.25]], "relaxed_in": "r²SCAN", "starting_structure": "a calculated one from the Materials Project"}, "ground_state": {"method": "r²SCAN", "program": "dft", "energy_above_hull_meV_per_atom": 27, "magnetic_order": "none"}, "notes_on_the_results": {"notes": ["Its lines under 50 cm⁻¹ aren't counted among the strongest, in the shares or in the efficiencies. They lie close to the laser's own line, and their areas go nearly as the inverse square of an unsure frequency. As calculated, and in percent of the strongest line above 50 cm⁻¹, the area is 20 at 46 cm⁻¹.", "By the unsettled areas, the line of largest area above 50 cm⁻¹, at 788 cm⁻¹ and of symmetry A1, has an efficiency of 71.1 × 10⁻⁹ per cm and steradian, and 55% of the area of all the transverse lines above 50 cm⁻¹. Together, they have 130 × 10⁻⁹ per cm and steradian.", "The line at 600 cm⁻¹ is 73% as strong as the strongest, so the calculation's error could make them change places.", "No strongest line or area counts as a value, since the structure is unstable as calculated.", "In the vibration at 788 cm⁻¹, with the largest move of an atom taken as 0.1 Å, the first-order changes of length include +0.10 Å for Sb–O (1.98 Å long) and −0.10 Å for Y–O (2.21 Å long).", "An imaginary frequency means that in r²SCAN the crystal would distort along that vibration. Moving the atoms along the vibration at 126i cm⁻¹ would lower the space group to I-4, R3 or Cm, or further, depending on how its components are combined.", "An imaginary mode, T1 at 126i cm⁻¹, isn't Raman-active, and so isn't among the lines.", "The remaining notes are on the crystal's structure and ground state.", "Another structure of this formula, one from the Materials Project in space group P222, lies 12 meV per atom below the crystal."]}, "run_times": {"this_property": ["r²SCAN DFPT Γ-point phonons, permittivity and Born charges with their ground state (10 atoms, 4×4×4 k-mesh, further k-points of its own for the field's response): 71 s on 4 vCPUs (Intel Xeon).", "r²SCAN DFPT Raman tensors and χ⁽²⁾ with their ground state (10 atoms, 3×3×3 k-mesh, 4×4×4 k-mesh for the density and further k-points of its own for the field's response): 18 s on 16 vCPUs (Intel Xeon).", "Together these used 9.5 vCPU-minutes."]}}